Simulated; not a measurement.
{"material": "amorphous Si₇₃P₂₇ oxide", "family": "silicate glasses and oxynitrides", "design": {"base": "Si", "second": "P", "second_percent": 27, "third": null, "third_percent": 0, "fourth": null, "fourth_percent": 0, "nitrogen": 0}, "nominal_atomic_percent": {"O": 68.1, "P": 8.61, "Si": 23.29}, "method": "One cell of this glass, which learned potentials quenched from the melt and DFT then relaxed. One cell's values scatter about the glass's. Springs kept the hot anions from pairing. So fast a quench leaves more disorder than a real glass has, and the composition may really crystallise or unmix. VASP then calculated the cells in r²SCAN+rVV10 at one k-point, without spin. A cell counts as relaxed if no force is over 0.15 eV/Å. A learned potential proposes how the ions follow a strain or a field, and directions in which it slides are pinned. That can leave one cell's modulus a fifth too high. The moduli are Voigt's averages, an upper bound. Neighbours are counted within 1.32 times the cation's usual distance to its three nearest anions, and their means are over the cations. The mean bond length averages each kind of bond's median. The formation energy is from the elements' crystals and molecules, whose runs had their own cutoff and k-meshes, with no correction. The electrons' responses are plain r²SCAN's. The spectrum is of independent electrons on a finer mesh, with the empty bands raised by HSE06's shift. Tauc's line is fitted where α is 30,000 to 200,000 per cm, and no gap is given where it ends well below the cells' lowest transitions. The index is at 633 nm, from ε∞ in a finite field, with that spectrum's dispersion.", "check_against_measurements": {"summary": "Against measurements on dense films and bulk glasses of oxides and oxynitrides, this method's mean error, and its root-mean-square error in a change, were: density 1% low and 5% (45 cases); Young's modulus 18% low and 21% (29 cases); index 1% high and 3% (34 cases); dielectric constant κ 3% low and 37% (76 cases); Tauc gap 13% low and 23% (31 cases, and 1 with no value). Over amorphous materials of all sorts, they were 1% high and 2% for 50 bond lengths, and 1% high and 13% for 53 coordination numbers. No formation energy or thermal conductivity was compared.", "properties": {"density": {"bar": "met", "least_change_taken_as_resolved": "12%"}, "Young's modulus": {"bar": "missed, with an error in a change of 21% (23% among films), against a bar of 11% and 64% for predicting no change", "least_change_taken_as_resolved": "26%"}, "refractive index": {"bar": "missed, with an error in a change of 4.1% among films, against a bar of 3.5% and 19% for predicting no change", "least_change_taken_as_resolved": "7%"}, "dielectric constant κ": {"bar": "missed, with an error in a change of 37% (45% among films), against a bar of 15% and 90% for predicting no change", "least_change_taken_as_resolved": "57%"}, "Tauc gap": {"bar": "missed, with an error in a change of 23%, against a bar of 9% and 39% for predicting no change", "least_change_taken_as_resolved": "26%"}, "mean bond length": {"bar": "missed, with an error in a change of 2.7% among films, against a bar of 2% and 22% for predicting no change", "least_change_taken_as_resolved": "4%"}, "mean coordination number": {"bar": "missed, with an error in a change of 13% (15% among films), against a bar of 10% and 69% for predicting no change", "least_change_taken_as_resolved": "17%"}}}, "atoms_in_the_cell": {"O": 66, "P": 8, "Si": 23}, "density_g_per_cm3": 2.254, "youngs_modulus_gpa": 53.922, "mean_coordination": 3.968, "mean_bond_length_angstrom": 1.598, "formation_energy_ev_per_atom": -2.761, "bulk_modulus_gpa": 37.434, "shear_modulus_gpa": 21.399, "failures": [], "structure_from_the_learned_potential": {"cubic_cell_side_angstrom": 11.275, "positions_angstrom": {"O": [[7.089, 2.47, 9.254], [9.813, 1.095, 4.364], [3.778, 4.428, 4.586], [3.988, 6.938, 2.77], [5.312, 1.187, 10.663], [5.33, 8.705, 10.728], [3.263, 6.937, 5.298], [4.11, 0.366, 8.435], [3.498, 10.624, 10.777], [3.099, 0.112, 2.649], [5.548, 11.255, 3.844], [4.51, 2.801, 7.784], [6.397, 9.932, 5.952], [4.129, 2.645, 2.853], [3.781, 5.367, 0.717], [2.198, 8.111, 9.292], [10.383, 7.893, 3.974], [7.574, 7.278, 10.342], [7.494, 0.976, 5.389], [9.688, 5.775, 11.067], [2.646, 1.462, 6.752], [7.615, 5.734, 5.572], [1.022, 10.21, 1.573], [5.999, 6.689, 1.07], [10.542, 10.016, 5.475], [5.749, 7.397, 4.638], [7.876, 1.959, 2.909], [0.968, 1.553, 1.74], [8.787, 3.373, 4.945], [9.943, 5.044, 6.552], [5.046, 3.732, 10.454], [0.587, 5.764, 8.256], [6.678, 7.739, 7.062], [2.609, 4.89, 6.895], [0.538, 8.248, 11.219], [0.332, 2.037, 10.554], [5.958, 3.142, 4.641], [9.658, 1.91, 1.006], [5.008, 9.988, 1.66], [8.776, 4.243, 1.779], [7.096, 2.672, 0.558], [11.065, 9.224, 9.026], [1.871, 10.276, 6.937], [4.951, 0.807, 6.196], [8.089, 9.736, 7.865], [10.751, 7.559, 6.569], [0.304, 0.966, 6.303], [10.421, 6.27, 2.173], [1.103, 0.768, 8.613], [2.757, 1.829, 10.144], [0.883, 0.081, 3.929], [9.434, 6.622, 8.603], [1.093, 7.722, 2.501], [7.749, 3.752, 7.302], [8.44, 8.563, 5.59], [3.875, 9.237, 3.987], [1.324, 3.252, 8.58], [2.834, 5.039, 9.574], [2.979, 8.543, 0.854], [5.14, 6.268, 9.887], [5.136, 5.655, 6.548], [7.751, 4.811, 9.555], [11.267, 3.984, 1.023], [0.669, 5.858, 4.192], [5.495, 4.763, 2.779], [9.564, 3.12, 8.997]], "P": [[7.457, 9.069, 6.741], [0.062, 6.834, 3.307], [4.16, 1.473, 7.305], [0.874, 8.545, 9.712], [4.868, 3.58, 3.724], [1.379, 2.031, 9.475], [8.166, 3.491, 8.777], [1.514, 0.396, 7.077]], "Si": [[1.514, 0.209, 2.468], [10.519, 6.234, 7.469], [11.189, 2.374, 0.849], [1.89, 4.818, 8.305], [8.327, 2.694, 1.57], [4.197, 7.663, 4.189], [8.636, 6.155, 9.907], [1.438, 8.69, 1.259], [6.129, 2.576, 10.575], [10.037, 5.052, 1.184], [3.958, 0.671, 10.027], [10.96, 0.195, 4.975], [8.396, 1.906, 4.427], [4.187, 5.091, 10.449], [8.51, 4.486, 6.048], [4.809, 5.898, 1.866], [6.296, 6.588, 5.933], [10.064, 8.495, 5.464], [4.234, 9.444, 0.359], [6.034, 7.248, 10.819], [3.681, 5.443, 5.83], [6.142, 0.139, 5.316], [4.374, 10.488, 3.065]]}}, "structure_relaxed_by_dft": {"cubic_cell_side_angstrom": 11.283, "positions_angstrom": {"O": [[7.107, 2.472, 9.264], [9.791, 1.096, 4.381], [3.801, 4.414, 4.606], [3.983, 6.924, 2.774], [5.312, 1.195, 10.669], [5.337, 8.711, 10.74], [3.257, 6.932, 5.301], [4.116, 0.385, 8.438], [3.496, 10.633, 10.777], [3.09, 0.107, 2.669], [5.556, 11.244, 3.845], [4.539, 2.802, 7.739], [6.413, 9.941, 5.965], [4.161, 2.603, 2.906], [3.78, 5.361, 0.709], [2.251, 8.1, 9.311], [10.396, 7.907, 3.98], [7.576, 7.28, 10.356], [7.476, 0.987, 5.397], [9.709, 5.801, 11.08], [2.642, 1.469, 6.767], [7.613, 5.743, 5.588], [1.036, 10.227, 1.546], [5.99, 6.682, 1.068], [10.544, 10.032, 5.493], [5.742, 7.394, 4.649], [7.877, 1.978, 2.912], [0.973, 1.561, 1.734], [8.793, 3.378, 4.965], [9.952, 5.059, 6.552], [5.051, 3.733, 10.433], [0.582, 5.777, 8.273], [6.685, 7.751, 7.068], [2.6, 4.883, 6.902], [0.565, 8.251, 11.206], [0.333, 2.04, 10.562], [5.994, 3.173, 4.659], [9.667, 1.927, 1.007], [5.005, 10.004, 1.656], [8.788, 4.256, 1.774], [7.101, 2.689, 0.556], [11.1, 9.138, 8.982], [1.877, 10.298, 6.939], [4.922, 0.775, 6.188], [8.097, 9.732, 7.875], [10.758, 7.569, 6.573], [0.31, 0.975, 6.295], [10.432, 6.27, 2.197], [1.09, 0.781, 8.607], [2.749, 1.829, 10.131], [0.847, 0.073, 3.91], [9.428, 6.618, 8.604], [1.075, 7.743, 2.491], [7.764, 3.78, 7.334], [8.446, 8.571, 5.597], [3.877, 9.232, 3.976], [1.319, 3.257, 8.591], [2.828, 5.033, 9.581], [2.99, 8.544, 0.858], [5.14, 6.272, 9.891], [5.126, 5.668, 6.571], [7.769, 4.804, 9.597], [11.281, 3.997, 1.016], [0.688, 5.892, 4.2], [5.483, 4.745, 2.777], [9.578, 3.129, 9.013]], "P": [[7.468, 9.074, 6.746], [0.066, 6.854, 3.313], [4.162, 1.474, 7.295], [0.912, 8.515, 9.698], [4.889, 3.568, 3.743], [1.368, 2.034, 9.477], [8.18, 3.498, 8.801], [1.508, 0.403, 7.078]], "Si": [[1.509, 0.212, 2.463], [10.526, 6.249, 7.475], [11.202, 2.385, 0.848], [1.881, 4.824, 8.312], [8.331, 2.706, 1.569], [4.19, 7.658, 4.19], [8.645, 6.163, 9.921], [1.445, 8.699, 1.248], [6.135, 2.58, 10.58], [10.053, 5.068, 1.187], [3.958, 0.675, 10.034], [10.951, 0.201, 4.974], [8.378, 1.92, 4.437], [4.187, 5.09, 10.447], [8.515, 4.496, 6.063], [4.804, 5.886, 1.866], [6.291, 6.593, 5.951], [10.073, 8.51, 5.471], [4.236, 9.453, 0.353], [6.033, 7.251, 10.825], [3.677, 5.437, 5.841], [6.135, 0.132, 5.322], [4.372, 10.495, 3.064]]}}, "run_times": ["melt and quench on the learned potential PET-MAD-S 1.6 (with VASP's single points, to correct its pressure), 6 runs (97 to 104 atoms): 3,441 to 6,828 s each on 4 vCPUs (AMD EPYC, Intel Xeon).", "r²SCAN+rVV10 relaxation in VASP, 6 runs (97 to 104 atoms): 239 to 1,671 s each on 16 vCPUs (AMD EPYC, Intel Xeon).", "r²SCAN response to a field in VASP, 4 runs (97 to 104 atoms): 677 to 2,007 s each on 16 vCPUs (AMD EPYC, Intel Xeon).", "r²SCAN+rVV10 force constants in VASP, 4 runs (97 to 104 atoms): 516 to 667 s each on 16 vCPUs (AMD EPYC, Intel Xeon).", "r²SCAN+rVV10 elastic constants in VASP, 6 runs (97 to 104 atoms): 818 to 1,326 s each on 16 vCPUs (AMD EPYC, Intel Xeon).", "HSE06 levels in VASP, 4 runs (97 to 104 atoms): 138 to 244 s each on 16 vCPUs (AMD EPYC, Intel Xeon).", "r²SCAN optical spectrum in VASP, 4 runs (97 to 104 atoms): 386 to 1,390 s each on 16 vCPUs (AMD EPYC).", "r²SCAN response to a field in VASP (again, by damped steps, as the Born charges had missed their sum rule) (97 atoms): 2,397 s on 16 vCPUs (AMD EPYC)."]}